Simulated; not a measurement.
{"formula": "Cs4CrS4", "space_group": "P4_2/nmc", "property": "magnetic ground state among collinear orders", "method": {"name": "r²SCAN+rVV10", "program": "dft", "known_error": "On insulators without a U in our tests, it told rightly whether a magnet has a net moment or is an antiferromagnet in 124 of 135, missed measured ordered moments by 0.4 μB on average, and gave an order to 9 of 22 that really have none. Its competing phases and elements may have used any of our builds. Put on one zero, their energies agreed within 0.13 meV per atom in nine of ten, but about one magnetic run in fifty ended in another state."}, "notes": ["The moments are spins alone, and a site's is that within a sphere whose radius is about 0.4 of its atom's shortest bond.", "Without a U, the gap in r²SCAN+rVV10 of a compound with moments on an open d shell can be several times too narrow."], "caution": "Some of these results are doubtful; see the notes after them.", "values": {"magnetic_order": "antiferromagnetic", "kind_of_order_is_decided_in_this_method": false, "net_moment_μB_per_formula_unit": 0.0, "site_moments_μB": {"Cr": [1.82, -1.82]}, "list_of_orders": [{"order": "spins opposed in all of the Cr–Cr pairs at 7.17 Å and half at 7.58 Å", "energy_meV_per_magnetic_atom": -0.3}, {"order": "spins opposed in none of the Cr–Cr pairs at 7.17 Å and half at 7.58 Å", "energy_meV_per_magnetic_atom": -0.1}, {"order": "the ground state's order (spins opposed in none of the Cr–Cr pairs at 7.17 Å and all at 7.58 Å)", "energy_meV_per_magnetic_atom": -0.1}, {"order": "parallel spins", "energy_meV_per_magnetic_atom": 0}]}, "structure": {"origin_choice": 2, "cell": {"a": 9.44, "c": 7.169}, "sites": [["Cs", "8g", 0.25, 0.0335, 0.6062], ["Cr", "2a", 0.75, 0.25, 0.75], ["S", "8g", 0.25, 0.5566, 0.08]], "relaxed_in": "r²SCAN+rVV10", "starting_structure": "a calculated one from the Alexandria database"}, "ground_state": {"method": "r²SCAN+rVV10", "program": "dft", "energy_above_hull_meV_per_atom": 0}, "notes_on_the_results": {"notes": ["By their coarse meshes of k-points, the list's energies can be several meV off.", "The magnetic order is undecided, since the lowest states are too close to rank with confidence. One of them has a net moment of 2.0 μB per formula unit, and the values are for another. Spins are parallel out to 7.17 Å, and opposed in all of the Cr–Cr pairs at 7.58 Å and in none at 9.44 Å. The spins form alternating (100) layers, 4.7 Å apart. With its spins parallel, the net moment is 2.00 μB per formula unit, which counts the spin outside the spheres too. The spins lie 7.2 Å or more apart and hardly couple, so they would be paramagnetic at all but the lowest temperatures.", "This is the lowest state found from five collinear starts. The list's distances and energies, per Cr, are from rougher runs with fewer k-points, on the structure relaxed from parallel spins. With the full k-points, and relaxed only where that promised a gain, this state lies 0.1 meV per Cr below parallel spins. Relaxing this order promised next to no gain, so its structure is the one to which the parallel start relaxed. The order that is lowest in the list has no final run to set against this one, so the pattern of the opposed spins is in doubt. The gap depends on the order: in r²SCAN+rVV10 and on the same k-points, another state, with a net moment of 2.0 μB per formula unit, has a gap that is 0.12 eV narrower. The list leaves out the state without moments, which lies at +1355."]}}